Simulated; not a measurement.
{"formula": "Hf5MnFe4", "space_group": "P4/mmm", "property": "altermagnetism and spin splitting", "method": {"name": "r²SCAN", "program": "dft", "known_error": "Its classing of a given order agreed with a second analysis for all 137 antiferromagnets in our tests, so it is as sure as the calculated order and structure."}, "notes": ["The values leave out spin–orbit coupling.", "The remaining notes are on the crystal's structure and ground state.", "r²SCAN puts the magnetic metals Cr, Fe and Co too low in energy beside many of their compounds, so one that has been made can seem unstable, most of all where that element is among its competing phases.", "r²SCAN can give a metal moments that are too large, or that the real one lacks, and can choose the wrong order."], "structure": {"cell": {"a": 3.163, "c": 15.789}, "sites": [["Hf", "1a", 0, 0, 0], ["Hf", "2g", 0, 0, 0.1962], ["Hf", "2g", 0, 0, 0.3921], ["Mn", "1d", 0.5, 0.5, 0.5], ["Fe", "2h", 0.5, 0.5, 0.0987], ["Fe", "2h", 0.5, 0.5, 0.2962]], "relaxed_in": "r²SCAN", "starting_structure": "a calculated one from the Alexandria database"}, "values": {"is_altermagnet": false, "largest_spin_moment_within_a_sphere_μB": 2.9}, "ground_state": {"method": "r²SCAN", "program": "dft", "energy_above_hull_meV_per_atom": 77, "magnetic_order": "antiferromagnetic"}, "notes_on_the_results": {"notes": ["In the calculated order, spins are opposed in all of the Fe1–Fe1 pairs at 3.12 Å and in all of the Fe1–Fe2 pairs at 3.12 Å. An element's sites are numbered as they come in the structure. The real crystal's pattern can be another.", "It isn't an altermagnet, since a translation takes one spin's atoms to the other's, which makes the two spins' bands the same at every k-point. None of the orders that were searched is one."]}}